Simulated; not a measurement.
{"formula": "Ag2PdP2O7", "space_group": "C2/c", "property": "effective masses", "method": {"name": "r²SCAN without spin–orbit coupling or phonons, as the bare bands' conductivity masses, averaged over each edge's carriers at 300 K", "program": "The DFT code and BoltzTraP2 26.3.1", "known_error": "We have no test on the edges of a gap that may lie between d levels, whose masses depend strongly on the functional."}, "notes": ["A carrier's mass is the harmonic mean over directions.", "The distance to the next band is the least at one k-point, among the states within 0.1 eV of the edge.", "Coordinates of k are in the reciprocal axes of the conventional cell.", "The remaining notes are on the crystal's structure and ground state.", "r²SCAN puts Cu's and Ag's filled d levels too high, so such a compound's gap is typically 0.8 to 1.5 eV too narrow, and can close."], "caution": "Some of these results are doubtful; see the notes after them.", "values": {"electron_mass_mₑ": 2.4, "electron_masses_by_direction_mₑ": {"along c": 1.2, "along b": 2.9, "normal to the bc plane": 14}, "electron_density_of_states_mass_mₑ": 4.1, "effective_density_of_conduction_states_at_300_K_per_cm3": 2.1e+20, "conduction_bottom_at": "near k = (1, 0.42, 0)", "distance_to_the_next_conduction_band_eV": 0.48, "hole_mass_mₑ": 2.6, "hole_masses_by_direction_mₑ": {"at 10° from the normal to the ab plane": 1.8, "at 10° from a": 3.2, "along b": 3.5}, "hole_density_of_states_mass_mₑ": 2.6, "effective_density_of_valence_states_at_300_K_per_cm3": 1e+20, "valence_top_at": "Γ", "distance_to_the_next_valence_band_eV": 0.13}, "structure": {"cell": {"a": 16.272, "b": 5.554, "c": 8.56, "beta": 120.67}, "sites": [["Ag", "8f", 0.2435, 0.2056, 0.291], ["Pd", "4a", 0, 0, 0], ["P", "8f", 0.1023, 0.3429, 0.849], ["O", "4e", 0, 0.5245, 0.25], ["O", "8f", 0.1061, 0.1908, 0.003], ["O", "8f", 0.1068, 0.1918, 0.7028], ["O", "8f", 0.1792, 0.4692, 0.424]], "relaxed_in": "r²SCAN", "starting_structure": "a measured one from the Crystallography Open Database"}, "ground_state": {"method": "r²SCAN", "program": "dft", "energy_above_hull_meV_per_atom": 0, "magnetic_order": "none"}, "notes_on_the_results": {"notes": ["The gap of these bands, 1.56 eV, is well under HSE06's with spin–orbit coupling, 3.12, so their edges may be other states than the real ones, or have other shapes."]}, "run_times": {"this_property": ["r²SCAN single point with band energies, 5 runs (24 atoms, 36 k-points): from 9 s (bands at 58 k-points) to 27 s (bands at 320 k-points) on 16 vCPUs (AMD EPYC), summing to 94 s.", "r²SCAN single point with band energies (24 atoms, 36 k-points, bands at 1 k-point): 8 s on 4 vCPUs (AMD EPYC).", "BoltzTraP2, band interpolation and Boltzmann transport (24 atoms, 7 bands, 424 irreducible k-points): 6 s on 4 vCPUs (AMD EPYC).", "Together these used 26 vCPU-minutes."]}}